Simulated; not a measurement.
{"material": "amorphous Sc₀.₉B₀.₁O₁.₅ on 4H-SiC", "family": "amorphous insulators on GaN and silicon carbide", "design": {"channel": "4H-SiC", "host": "Sc", "guest": "B", "share": 0.1, "nitrogen": 0}, "what": "one cell of amorphous Sc₀.₉B₀.₁O₁.₅", "formula": "Sc38B4O63", "method": "Quenched from the melt with the learned potential PET-MAD, which also gave the vibrations, and relaxed with its cell in r²SCAN (our DFT code). The gap with vibrations is from one snapshot, so its difference from the gap at rest is noisy. A gap is at Γ. It passes over one filled level for every 20 anions, and up to as many empty ones that are spread over fewer than ten atoms. Our DFT code is version 0.2.0, and VASP is version 6.6.1, in our patched build r10. PET-MAD gives forces in two ways, as the gradient of its energy and by a quicker direct prediction, which needn't agree with it. This cell was quenched with the gradient, and the glasses in the method's own check against measurements with the direct forces. The optical permittivity is from r²SCAN in VASP.", "check_against_measurements": {"summary": "Barriers for holes were compared with 18 photoemission values from three groups, mostly of simple oxides on GaN. A change of insulator within one group's values was 0.63 eV off, against 1.03 eV for predicting no change, but among the metal oxides alone it was hardly better than predicting no change. Barriers for electrons failed the same check (1.6 eV off, no better than no change), and oxynitrides, the interface's own dipole and the other properties are unchecked.", "properties": {"barrier for holes": {"bar": "missed, with an error in a change of 0.63 eV, where 0.5 was allowed and predicting no change gives 1.03", "least_change_taken_as_resolved": "0.65 eV"}}, "failed": {"barrier for electrons": "an error in a change of 1.63 eV, against a bar of 0.50 and 1.60 for predicting no change"}}, "known_limit": "Against 12 measured cases on GaN and SiC, ten of this method's conduction edges were within about 0.8 eV, as often high as low. MgO's was about 3 eV too low, and that of an oxide of Al and Ti 1.5 eV too high. So a change in the barrier for electrons between insulators was no better than predicting none.", "caveats": ["By our own rule, a cell is partly crystallised if its cations' strongest Bragg peak is over half a perfect crystal's. Glassy ones have 0.15 to 0.4 of it, and some lie between.", "The hybrid's gaps of these glasses can miss those of real films by about 2 eV either way. Silica's is 9.9 eV against a measured 8.9 (Afanas'ev and Stesmans, 2000), and MgO's barriers on GaN are 2.3 eV for holes and 0.1 for electrons, against a measured 1.2 and 2.8 (Supardan and colleagues, 2019)."], "quench_ps": 13.8, "partly_crystallised": false, "density_g_cm3": 3.441, "optical_permittivity_zz": 3.903, "gap_ev": {"r2scan": 4.534, "hse06": 5.76, "dielectric_dependent_pbe0": 6.583, "dielectric_dependent_pbe0_with_vibrations": 6.11}, "cations": {"B": {"anions_around": 3.0, "median_bond_angstrom": 1.372}, "Sc": {"anions_around": 5.632, "median_bond_angstrom": 2.093}}, "largest_force_left_ev_angstrom": 0.044, "structure_from_learned_potential": {"lattice_angstrom": [[11.005, 0.0, 0.0], [0.0, 11.005, 0.0], [0.0, 0.0, 11.005]], "sites_fractional": [["O", 0.0567, 0.9628, 0.8889], ["B", 0.4636, 0.5896, 0.8529], ["Sc", 0.6893, 0.9107, 0.5194], ["Sc", 0.1791, 0.3127, 0.9309], ["Sc", 0.1217, 0.5494, 0.6592], ["Sc", 0.6555, 0.3885, 0.5205], ["O", 0.0591, 0.7822, 0.3252], ["O", 0.7325, 0.2973, 0.6664], ["O", 0.4982, 0.6632, 0.1914], ["O", 0.3171, 0.1507, 0.5781], ["O", 0.9171, 0.0698, 0.4009], ["O", 0.7308, 0.0564, 0.626], ["Sc", 0.9949, 0.1314, 0.8318], ["Sc", 0.8381, 0.1846, 0.5508], ["O", 0.2965, 0.8106, 0.2539], ["Sc", 0.4721, 0.0071, 0.6955], ["B", 0.3485, 0.4659, 0.5016], ["Sc", 0.4456, 0.5171, 0.2828], ["B", 0.5698, 0.1077, 0.4493], ["Sc", 0.3887, 0.7797, 0.0822], ["O", 0.5878, 0.995, 0.8584], ["O", 0.8681, 0.5851, 0.379], ["O", 0.4843, 0.1785, 0.0945], ["O", 0.3562, 0.9625, 0.0216], ["O", 0.6731, 0.2718, 0.9386], ["Sc", 0.3017, 0.2183, 0.4085], ["Sc", 0.8317, 0.6239, 0.5483], ["O", 0.9657, 0.8243, 0.0904], ["O", 0.9719, 0.5531, 0.1611], ["Sc", 0.9007, 0.7091, 0.2405], ["O", 0.9782, 0.332, 0.2413], ["O", 0.7416, 0.6661, 0.1574], ["Sc", 0.1343, 0.4321, 0.2119], ["O", 0.1816, 0.4531, 0.0457], ["O", 0.3914, 0.5812, 0.4745], ["Sc", 0.4219, 0.9133, 0.3636], ["O", 0.4959, 0.1845, 0.7479], ["Sc", 0.8292, 0.2516, 0.0356], ["Sc", 0.6061, 0.595, 0.059], ["O", 0.28, 0.4347, 0.6012], ["O", 0.9382, 0.5305, 0.669], ["O", 0.9197, 0.1016, 0.1311], ["O", 0.8133, 0.3382, 0.4493], ["Sc", 0.6812, 0.1674, 0.7841], ["Sc", 0.0503, 0.1668, 0.2781], ["O", 0.8361, 0.4536, 0.0186], ["O", 0.14, 0.7, 0.7801], ["O", 0.1875, 0.174, 0.7774], ["O", 0.1538, 0.0253, 0.2226], ["Sc", 0.1387, 0.1104, 0.5971], ["Sc", 0.8263, 0.4222, 0.2936], ["O", 0.835, 0.8289, 0.8775], ["O", 0.8294, 0.1041, 0.8976], ["O", 0.5762, 0.798, 0.4116], ["Sc", 0.3021, 0.1153, 0.1512], ["Sc", 0.9347, 0.4488, 0.8333], ["O", 0.1928, 0.7575, 0.0239], ["Sc", 0.6446, 0.8043, 0.2352], ["Sc", 0.2025, 0.5951, 0.9342], ["O", 0.5103, 0.4219, 0.1322], ["O", 0.8439, 0.8063, 0.553], ["O", 0.2541, 0.5499, 0.2815], ["Sc", 0.5067, 0.3343, 0.97], ["O", 0.5588, 0.2302, 0.4519], ["O", 0.3807, 0.6245, 0.9443], ["O", 0.1245, 0.1977, 0.4436], ["O", 0.3425, 0.8129, 0.5067], ["O", 0.9767, 0.5957, 0.9477], ["O", 0.7117, 0.9659, 0.112], ["O", 0.6201, 0.4369, 0.3357], ["Sc", 0.3421, 0.2733, 0.7102], ["Sc", 0.9671, 0.8913, 0.4473], ["Sc", 0.2342, 0.0139, 0.8942], ["Sc", 0.6582, 0.8289, 0.8379], ["O", 0.7379, 0.2479, 0.2032], ["O", 0.5575, 0.5139, 0.8932], ["O", 0.5882, 0.8386, 0.6643], ["O", 0.6584, 0.5712, 0.5685], ["O", 0.3887, 0.0918, 0.3172], ["O", 0.2224, 0.2668, 0.2363], ["O", 0.3832, 0.3822, 0.4165], ["O", 0.5108, 0.0191, 0.5155], ["O", 0.9811, 0.2907, 0.9183], ["Sc", 0.2151, 0.8166, 0.6418], ["Sc", 0.5711, 0.275, 0.2511], ["B", 0.9258, 0.536, 0.0481], ["Sc", 0.5419, 0.0097, 0.0423], ["O", 0.5001, 0.9043, 0.1914], ["O", 0.653, 0.0562, 0.3712], ["O", 0.4516, 0.6304, 0.7377], ["O", 0.8121, 0.8642, 0.3151], ["O", 0.1389, 0.6764, 0.538], ["O", 0.57, 0.7678, 0.9842], ["Sc", 0.1325, 0.8578, 0.1728], ["Sc", 0.2351, 0.6972, 0.3874], ["O", 0.1213, 0.4535, 0.8132], ["O", 0.0986, 0.9351, 0.5706], ["Sc", 0.7953, 0.054, 0.2584], ["Sc", 0.8632, 0.962, 0.0124], ["Sc", 0.0132, 0.7807, 0.9078], ["Sc", 0.5107, 0.6917, 0.5735], ["O", 0.1971, 0.1519, 0.0079], ["O", 0.3507, 0.3458, 0.8774], ["O", 0.9748, 0.1694, 0.6615], ["O", 0.314, 0.9368, 0.7472]]}, "structure_after_r2scan": {"lattice_angstrom": [[10.992, 0.022, -0.34], [0.022, 10.99, 0.087], [-0.34, 0.087, 11.036]], "sites_fractional": [["O", 0.0609, 0.979, 0.8966], ["B", 0.4453, 0.6417, 0.8354], ["Sc", 0.6968, 0.9025, 0.5542], ["Sc", 0.188, 0.3222, 0.9113], ["Sc", 0.1057, 0.5625, 0.6519], ["Sc", 0.6159, 0.3884, 0.5112], ["O", 0.0627, 0.7798, 0.3153], ["O", 0.6956, 0.28, 0.6526], ["O", 0.4826, 0.6486, 0.1854], ["O", 0.3286, 0.1298, 0.5909], ["O", 0.9535, 0.0245, 0.3871], ["O", 0.7447, 0.0448, 0.6555], ["Sc", 0.9885, 0.1344, 0.8076], ["Sc", 0.8085, 0.1864, 0.551], ["O", 0.2976, 0.8105, 0.2602], ["Sc", 0.4614, 0.0107, 0.6932], ["B", 0.3397, 0.465, 0.5386], ["Sc", 0.4085, 0.4899, 0.2406], ["B", 0.5883, 0.1014, 0.4408], ["Sc", 0.3804, 0.7816, 0.0885], ["O", 0.5879, 0.9914, 0.8606], ["O", 0.8694, 0.5864, 0.3737], ["O", 0.5094, 0.1607, 0.115], ["O", 0.3534, 0.9639, 0.0407], ["O", 0.6597, 0.2706, 0.938], ["Sc", 0.3392, 0.2139, 0.4197], ["Sc", 0.8123, 0.6125, 0.5371], ["O", 0.9658, 0.8301, 0.0892], ["O", 0.9667, 0.5384, 0.1573], ["Sc", 0.8984, 0.705, 0.2256], ["O", 0.0072, 0.3207, 0.2627], ["O", 0.7282, 0.6496, 0.1451], ["Sc", 0.1466, 0.4204, 0.209], ["O", 0.1932, 0.4494, 0.043], ["O", 0.3705, 0.5707, 0.4835], ["Sc", 0.4254, 0.9025, 0.3731], ["O", 0.4798, 0.1798, 0.7786], ["Sc", 0.825, 0.2612, 0.0278], ["Sc", 0.5823, 0.5937, 0.0428], ["O", 0.2326, 0.44, 0.5901], ["O", 0.9268, 0.5272, 0.6605], ["O", 0.9024, 0.1101, 0.1454], ["O", 0.7835, 0.3422, 0.4426], ["Sc", 0.6728, 0.1575, 0.7929], ["Sc", 0.0458, 0.1399, 0.2806], ["O", 0.8455, 0.4525, 0.9894], ["O", 0.1282, 0.7102, 0.7821], ["O", 0.1801, 0.177, 0.7725], ["O", 0.1535, 0.0474, 0.1744], ["Sc", 0.1381, 0.1121, 0.5828], ["Sc", 0.8592, 0.4156, 0.2992], ["O", 0.8302, 0.836, 0.8793], ["O", 0.8337, 0.1187, 0.8958], ["O", 0.58, 0.7823, 0.4324], ["Sc", 0.3267, 0.1176, 0.1574], ["Sc", 0.9403, 0.4534, 0.8286], ["O", 0.1913, 0.7583, 0.0282], ["Sc", 0.6308, 0.7609, 0.2577], ["Sc", 0.1997, 0.5992, 0.9327], ["O", 0.5064, 0.4188, 0.0929], ["O", 0.8463, 0.7909, 0.5591], ["O", 0.2366, 0.5543, 0.2802], ["Sc", 0.477, 0.2827, 0.9602], ["O", 0.5447, 0.2125, 0.407], ["O", 0.3842, 0.6331, 0.9432], ["O", 0.1581, 0.1904, 0.4246], ["O", 0.3463, 0.8098, 0.514], ["O", 0.9843, 0.6021, 0.9488], ["O", 0.7226, 0.9669, 0.1043], ["O", 0.5529, 0.4356, 0.3359], ["Sc", 0.3442, 0.2801, 0.699], ["Sc", 0.9921, 0.8523, 0.4693], ["Sc", 0.2429, 0.0298, 0.8972], ["Sc", 0.6479, 0.8158, 0.8525], ["O", 0.753, 0.3133, 0.1856], ["O", 0.5714, 0.6284, 0.8502], ["O", 0.5812, 0.8335, 0.6749], ["O", 0.6416, 0.5618, 0.5665], ["O", 0.3609, 0.0658, 0.3296], ["O", 0.3098, 0.3107, 0.2504], ["O", 0.4224, 0.3667, 0.5482], ["O", 0.531, 0.0166, 0.5094], ["O", 0.9946, 0.2891, 0.9057], ["Sc", 0.2337, 0.8091, 0.6606], ["Sc", 0.5863, 0.2945, 0.2269], ["B", 0.9291, 0.5334, 0.0379], ["Sc", 0.5503, 0.9836, 0.0479], ["O", 0.521, 0.9005, 0.2196], ["O", 0.7053, 0.0691, 0.4111], ["O", 0.3854, 0.6671, 0.7259], ["O", 0.8021, 0.8336, 0.3098], ["O", 0.1225, 0.7, 0.5355], ["O", 0.5505, 0.7973, 0.0077], ["Sc", 0.1349, 0.8654, 0.1695], ["Sc", 0.2314, 0.6957, 0.3912], ["O", 0.1195, 0.4698, 0.8098], ["O", 0.1098, 0.9346, 0.5895], ["Sc", 0.8019, 0.0108, 0.2688], ["Sc", 0.8662, 0.9747, 0.01], ["Sc", 0.0095, 0.7908, 0.9053], ["Sc", 0.5002, 0.6893, 0.5738], ["O", 0.292, 0.1901, 0.9896], ["O", 0.3532, 0.3762, 0.8497], ["O", 0.9719, 0.1778, 0.6334], ["O", 0.3206, 0.9367, 0.7676]]}, "run_times": ["r²SCAN and HSE06 on the channel's crystal in our DFT code (8 atoms): 8 s on 16 vCPUs (Intel Xeon).", "melt and quench of the insulator on the channel with PET-MAD, 10 runs (280 atoms): 697 to 3,211 s each on 16 vCPUs (AMD EPYC, Intel Xeon).", "r²SCAN relaxation of the stack in our DFT code, 10 runs (376 atoms): 186 to 417 s each on 16 vCPUs (Intel Xeon).", "melt, quench and vibrations of the glass with PET-MAD, on its energy's gradient, 6 runs (105 atoms): 2,030 to 2,257 s each on 4 vCPUs (Intel Xeon).", "r²SCAN relaxation of the glass in our DFT code, 6 runs (105 atoms): 123 to 347 s each on 16 vCPUs (AMD EPYC).", "levels of the glass in our DFT code, once with HSE06 and twice with dielectric-dependent PBE0, 6 runs (105 atoms): 211 to 444 s each on 16 vCPUs (AMD EPYC, Intel Xeon)."]}